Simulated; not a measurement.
{"formula": "Sr3(BO3)2", "space_group": "R-3c", "property": "band gap under pressure", "method": {"name": "r²SCAN, from cells of slightly less and more volume with the shape and atoms relaxed, at 0 K", "program": "dft", "known_error": "In our tests of r²SCAN on nine mostly stiff crystals without moments, the gap's dE/d ln V was on average 1.0 eV from the measured one and its dE/dP 7 meV per GPa, though a soft crystal's error per GPa can be many times that."}, "notes": ["The remaining notes are on the crystal's structure and ground state.", "The gap in r²SCAN is typically 20 to 30% too narrow, by our tests."], "caution": "Some of these results are doubtful; see the notes after them.", "structure": {"cell": {"a": 9.055, "c": 12.534}, "sites": [["Sr", "18e", 0.3547, 0, 0.25], ["B", "12c", 0, 0, 0.1156], ["O", "36f", 0.01, 0.1581, 0.3857]], "relaxed_in": "r²SCAN", "starting_structure": "a measured one from the Crystallography Open Database"}, "values": {"gap_slope_with_pressure_meV_per_GPa": 93.5, "gap_slope_with_log_volume_eV": -6.51, "least_direct_gap_slope_with_log_volume_eV": -7.0, "hydrostatic_bulk_modulus_GPa": 69.6}, "ground_state": {"method": "r²SCAN", "program": "dft", "energy_above_hull_meV_per_atom": 0, "band_gap_eV": 5.19, "magnetic_order": "none"}, "notes_on_the_results": {"notes": ["With 2% less and more volume (steps of 0.02 in ln V), and the shape and atoms relaxed, the pressure changes by +1.46 and −1.32 GPa, which is a bulk modulus of 69.6 GPa. Each 1% of volume changes a by 0.12% and c by 0.75%.", "The r²SCAN gap changes by +130 meV when squeezed and by −130 meV when stretched, so dE/d ln V is −6.51 eV and dE/dP is 93.5 meV per GPa.", "The least direct gap changes by +141 meV when squeezed and by −139 meV when stretched, so its dE/d ln V is −7.00 eV and its dE/dP is 100.6 meV per GPa.", "Its elastic constants give a hydrostatic bulk modulus of 64.5 GPa instead, so the modulus and any slopes are rough."]}, "run_times": {"this_property": ["r²SCAN relaxation in a fixed cell, 5 runs (22 atoms, 128 k-points): from 7 s (1 step) to 14 s (5 steps) on 16 vCPUs (AMD EPYC), summing to 49 s.", "r²SCAN single point with band energies, 3 runs (22 atoms, 32 k-points): from 11 s (bands at 25 k-points) to 14 s (bands at 26 k-points) on 4 vCPUs (AMD EPYC), summing to 38 s.", "Together these used 16 vCPU-minutes."]}}